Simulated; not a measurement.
{"formula": "La3InS6", "space_group": "P2_12_12", "property": "infrared spectrum", "method": {"name": "r²SCAN, from the harmonic vibrations at Γ and the Born charges", "program": "dft", "known_error": "In our tests of r²SCAN on 200 measured infrared and Raman lines of 41 crystals, half of the frequencies were within 1.6% and nine in ten within 7%, soft ones worst, but no intensity was compared with a measurement."}, "notes": ["By symmetry, the optical modes are 29A, seen in Raman spectra alone; and 28B1 + 30B2 + 30B3, seen in both Raman and infrared spectra.", "Only a few kinds of bond are examined in naming a mode's motion, so it may also stretch others.", "The lines are at their harmonic, transverse frequencies. Stability away from Γ wasn't calculated. Intensities are areas, averaged over directions and for a mole of the formula as it's written. A relative one has the largest as 100, and is null where symmetry forbids the line. Brackets give the direction of the field that is absorbed. Only the main shares of the kinetic energy are given.", "The remaining notes are on the crystal's structure and ground state.", "The gap in r²SCAN is typically 20 to 30% too narrow, by our tests."], "values": {"infrared_active_lines": 88, "strongest_line_cm-1": 182, "its_intensity_km_per_mol": 1175, "total_intensity_km_per_mol": 5381, "highest_polar_longitudinal_frequency_cm-1": 370, "lines": [{"frequency_cm-1": 29, "symmetry": "A", "relative_intensity": null, "raman_active": true, "kinetic_energy": "In 57%, La 30%"}, {"frequency_cm-1": 42, "symmetry": "B1 (∥ c)", "relative_intensity": 1, "raman_active": true, "kinetic_energy": "In 79%"}, {"frequency_cm-1": 44, "symmetry": "B2 (∥ b)", "relative_intensity": 0, "raman_active": true, "kinetic_energy": "La 67%, S 19%"}, {"frequency_cm-1": 49, "symmetry": "B3 (∥ a)", "relative_intensity": 0, "raman_active": true, "kinetic_energy": "La 59%, S 23%, In 18%"}, {"frequency_cm-1": 51, "symmetry": "A", "relative_intensity": null, "raman_active": true, "kinetic_energy": "La 42%, In 38%, S 20%"}, {"frequency_cm-1": 52, "symmetry": "A", "relative_intensity": null, "raman_active": true, "kinetic_energy": "La 56%, In 24%, S 20%"}, {"frequency_cm-1": 52, "symmetry": "B2 (∥ b)", "relative_intensity": 0, "raman_active": true, "kinetic_energy": "La 54%, In 26%, S 20%"}, {"frequency_cm-1": 57, "symmetry": "B3 (∥ a)", "relative_intensity": 0, "raman_active": true, "kinetic_energy": "La 77%, S 18%"}, {"frequency_cm-1": 60, "symmetry": "A", "relative_intensity": null, "raman_active": true, "kinetic_energy": "La 87%"}, {"frequency_cm-1": 65, "symmetry": "A", "relative_intensity": null, "raman_active": true, "kinetic_energy": "La 66%, S 21%"}, {"frequency_cm-1": 65, "symmetry": "B3 (∥ a)", "relative_intensity": 0, "raman_active": true, "kinetic_energy": "La 52%, In 32%, S 16%"}, {"frequency_cm-1": 65, "symmetry": "B1 (∥ c)", "relative_intensity": 0, "raman_active": true, "kinetic_energy": "In 66%, La 21%"}, {"frequency_cm-1": 66, "symmetry": "B2 (∥ b)", "relative_intensity": 0, "raman_active": true, "kinetic_energy": "La 52%, In 32%, S 16%"}, {"frequency_cm-1": 68, "symmetry": "B1 (∥ c)", "relative_intensity": 0, "raman_active": true, "kinetic_energy": "La 85%"}, {"frequency_cm-1": 69, "symmetry": "B3 (∥ a)", "relative_intensity": 0, "raman_active": true, "kinetic_energy": "La 85%"}, {"frequency_cm-1": 71, "symmetry": "B2 (∥ b)", "relative_intensity": 0, "raman_active": true, "kinetic_energy": "La 86%"}, {"frequency_cm-1": 73, "symmetry": "A", "relative_intensity": null, "raman_active": true, "kinetic_energy": "La 68%, In 23%"}, {"frequency_cm-1": 74, "symmetry": "A", "relative_intensity": null, "raman_active": true, "kinetic_energy": "La 85%"}, {"frequency_cm-1": 76, "symmetry": "A", "relative_intensity": null, "raman_active": true, "kinetic_energy": "La 74%, In 16%"}, {"frequency_cm-1": 78, "symmetry": "B3 (∥ a)", "relative_intensity": 0, "raman_active": true, "kinetic_energy": "La 67%, In 22%"}, {"frequency_cm-1": 80, "symmetry": "B1 (∥ c)", "relative_intensity": 0, "raman_active": true, "kinetic_energy": "La 83%"}, {"frequency_cm-1": 80, "symmetry": "B3 (∥ a)", "relative_intensity": 0, "raman_active": true, "kinetic_energy": "La 74%, In 17%"}, {"frequency_cm-1": 81, "symmetry": "B2 (∥ b)", "relative_intensity": 0, "raman_active": true, "kinetic_energy": "La 64%, In 25%"}, {"frequency_cm-1": 81, "symmetry": "B1 (∥ c)", "relative_intensity": 0, "raman_active": true, "kinetic_energy": "La 89%"}, {"frequency_cm-1": 83, "symmetry": "B2 (∥ b)", "relative_intensity": 0, "raman_active": true, "kinetic_energy": "La 89%"}, {"frequency_cm-1": 88, "symmetry": "B1 (∥ c)", "relative_intensity": 0, "raman_active": true, "kinetic_energy": "La 84%"}, {"frequency_cm-1": 92, "symmetry": "B2 (∥ b)", "relative_intensity": 0, "raman_active": true, "kinetic_energy": "La 46%, In 45%"}, {"frequency_cm-1": 93, "symmetry": "B3 (∥ a)", "relative_intensity": 0, "raman_active": true, "kinetic_energy": "In 45%, La 38%, S 18%"}, {"frequency_cm-1": 98, "symmetry": "B2 (∥ b)", "relative_intensity": 0, "raman_active": true, "kinetic_energy": "La 56%, In 26%, S 18%"}, {"frequency_cm-1": 102, "symmetry": "B1 (∥ c)", "relative_intensity": 0, "raman_active": true, "kinetic_energy": "La 87%"}, {"frequency_cm-1": 104, "symmetry": "B3 (∥ a)", "relative_intensity": 2, "raman_active": true, "kinetic_energy": "La 61%, In 30%"}, {"frequency_cm-1": 107, "symmetry": "B1 (∥ c)", "relative_intensity": 0, "raman_active": true, "kinetic_energy": "La 81%, S 19%"}, {"frequency_cm-1": 113, "symmetry": "B3 (∥ a)", "relative_intensity": 2, "raman_active": true, "kinetic_energy": "In 51%, La 35%"}, {"frequency_cm-1": 119, "symmetry": "A", "relative_intensity": null, "raman_active": true, "kinetic_energy": "La 82%, S 17%"}, {"frequency_cm-1": 119, "symmetry": "B1 (∥ c)", "relative_intensity": 0, "raman_active": true, "kinetic_energy": "La 92%"}, {"frequency_cm-1": 122, "symmetry": "B3 (∥ a)", "relative_intensity": 3, "raman_active": true, "kinetic_energy": "La 50%, In 31%, S 19%"}, {"frequency_cm-1": 125, "symmetry": "B2 (∥ b)", "relative_intensity": 0, "raman_active": true, "kinetic_energy": "La 51%, In 32%, S 17%"}, {"frequency_cm-1": 126, "symmetry": "B1 (∥ c)", "relative_intensity": 0, "raman_active": true, "kinetic_energy": "La 70%, S 30%"}, {"frequency_cm-1": 130, "symmetry": "B2 (∥ b)", "relative_intensity": 0, "raman_active": true, "kinetic_energy": "La 48%, In 37%"}, {"frequency_cm-1": 137, "symmetry": "A", "relative_intensity": null, "raman_active": true, "kinetic_energy": "La 90%"}, {"frequency_cm-1": 142, "symmetry": "B2 (∥ b)", "relative_intensity": 6, "raman_active": true, "kinetic_energy": "La 54%, S 28%, In 17%"}, {"frequency_cm-1": 142, "symmetry": "A", "relative_intensity": null, "raman_active": true, "kinetic_energy": "La 62%, S 37%"}, {"frequency_cm-1": 145, "symmetry": "B3 (∥ a)", "relative_intensity": 2, "raman_active": true, "kinetic_energy": "La 44%, S 40%, In 16%"}, {"frequency_cm-1": 149, "symmetry": "B2 (∥ b)", "relative_intensity": 15, "raman_active": true, "kinetic_energy": "S 43%, In 32%, La 25%"}, {"frequency_cm-1": 149, "symmetry": "A", "relative_intensity": null, "raman_active": true, "kinetic_energy": "S 86%"}, {"frequency_cm-1": 150, "symmetry": "B1 (∥ c)", "relative_intensity": 13, "raman_active": true, "kinetic_energy": "S 82%, La 18%"}, {"frequency_cm-1": 156, "symmetry": "B2 (∥ b)", "relative_intensity": 15, "raman_active": true, "kinetic_energy": "S 78%, La 20%"}, {"frequency_cm-1": 157, "symmetry": "B3 (∥ a)", "relative_intensity": 0, "raman_active": true, "kinetic_energy": "S 58%, La 30%"}, {"frequency_cm-1": 157, "symmetry": "A", "relative_intensity": null, "raman_active": true, "kinetic_energy": "S 55%, La 45%"}, {"frequency_cm-1": 159, "symmetry": "B1 (∥ c)", "relative_intensity": 1, "raman_active": true, "kinetic_energy": "S 92%"}, {"frequency_cm-1": 160, "symmetry": "B3 (∥ a)", "relative_intensity": 3, "raman_active": true, "kinetic_energy": "S 60%, La 36%"}, {"frequency_cm-1": 167, "symmetry": "B2 (∥ b)", "relative_intensity": 8, "raman_active": true, "kinetic_energy": "S 75%, La 21%"}, {"frequency_cm-1": 167, "symmetry": "B3 (∥ a)", "relative_intensity": 41, "raman_active": true, "kinetic_energy": "S 74%, La 23%"}, {"frequency_cm-1": 169, "symmetry": "B2 (∥ b)", "relative_intensity": 13, "raman_active": true, "kinetic_energy": "S 70%, La 23%"}, {"frequency_cm-1": 171, "symmetry": "B3 (∥ a)", "relative_intensity": 11, "raman_active": true, "kinetic_energy": "S 57%, La 35%"}, {"frequency_cm-1": 172, "symmetry": "B1 (∥ c)", "relative_intensity": 0, "raman_active": true, "kinetic_energy": "S 92%"}, {"frequency_cm-1": 177, "symmetry": "A", "relative_intensity": null, "raman_active": true, "kinetic_energy": "S 83%"}, {"frequency_cm-1": 179, "symmetry": "B2 (∥ b)", "relative_intensity": 4, "raman_active": true, "kinetic_energy": "S 84%"}, {"frequency_cm-1": 180, "symmetry": "A", "relative_intensity": null, "raman_active": true, "kinetic_energy": "S 93%"}, {"frequency_cm-1": 181, "symmetry": "B3 (∥ a)", "relative_intensity": 0, "raman_active": true, "kinetic_energy": "S 93%", "motion": "stretches In–S"}, {"frequency_cm-1": 182, "symmetry": "B1 (∥ c)", "relative_intensity": 100, "raman_active": true, "kinetic_energy": "S 77%, La 16%"}, {"frequency_cm-1": 183, "symmetry": "B2 (∥ b)", "relative_intensity": 2, "raman_active": true, "kinetic_energy": "S 87%"}, {"frequency_cm-1": 184, "symmetry": "A", "relative_intensity": null, "raman_active": true, "kinetic_energy": "S 84%"}, {"frequency_cm-1": 186, "symmetry": "B1 (∥ c)", "relative_intensity": 6, "raman_active": true, "kinetic_energy": "S 88%"}, {"frequency_cm-1": 188, "symmetry": "B3 (∥ a)", "relative_intensity": 13, "raman_active": true, "kinetic_energy": "S 77%, In 15%"}, {"frequency_cm-1": 190, "symmetry": "A", "relative_intensity": null, "raman_active": true, "kinetic_energy": "S 89%"}, {"frequency_cm-1": 191, "symmetry": "B1 (∥ c)", "relative_intensity": 0, "raman_active": true, "kinetic_energy": "S 95%"}, {"frequency_cm-1": 191, "symmetry": "B3 (∥ a)", "relative_intensity": 3, "raman_active": true, "kinetic_energy": "S 83%"}, {"frequency_cm-1": 195, "symmetry": "B1 (∥ c)", "relative_intensity": 16, "raman_active": true, "kinetic_energy": "S 89%"}, {"frequency_cm-1": 195, "symmetry": "B3 (∥ a)", "relative_intensity": 2, "raman_active": true, "kinetic_energy": "S 96%"}, {"frequency_cm-1": 196, "symmetry": "B2 (∥ b)", "relative_intensity": 1, "raman_active": true, "kinetic_energy": "S 93%"}, {"frequency_cm-1": 197, "symmetry": "A", "relative_intensity": null, "raman_active": true, "kinetic_energy": "S 88%"}, {"frequency_cm-1": 198, "symmetry": "A", "relative_intensity": null, "raman_active": true, "kinetic_energy": "S 93%"}, {"frequency_cm-1": 200, "symmetry": "B3 (∥ a)", "relative_intensity": 2, "raman_active": true, "kinetic_energy": "S 91%"}, {"frequency_cm-1": 201, "symmetry": "B1 (∥ c)", "relative_intensity": 0, "raman_active": true, "kinetic_energy": "S 92%"}, {"frequency_cm-1": 202, "symmetry": "B2 (∥ b)", "relative_intensity": 22, "raman_active": true, "kinetic_energy": "S 88%"}, {"frequency_cm-1": 204, "symmetry": "B2 (∥ b)", "relative_intensity": 6, "raman_active": true, "kinetic_energy": "S 84%"}, {"frequency_cm-1": 205, "symmetry": "B3 (∥ a)", "relative_intensity": 20, "raman_active": true, "kinetic_energy": "S 88%"}, {"frequency_cm-1": 205, "symmetry": "B2 (∥ b)", "relative_intensity": 20, "raman_active": true, "kinetic_energy": "S 87%"}, {"frequency_cm-1": 211, "symmetry": "A", "relative_intensity": null, "raman_active": true, "kinetic_energy": "S 89%"}, {"frequency_cm-1": 212, "symmetry": "B2 (∥ b)", "relative_intensity": 10, "raman_active": true, "kinetic_energy": "S 94%"}, {"frequency_cm-1": 214, "symmetry": "A", "relative_intensity": null, "raman_active": true, "kinetic_energy": "S 93%"}, {"frequency_cm-1": 217, "symmetry": "A", "relative_intensity": null, "raman_active": true, "kinetic_energy": "S 95%", "motion": "stretches In–S"}, {"frequency_cm-1": 218, "symmetry": "B1 (∥ c)", "relative_intensity": 0, "raman_active": true, "kinetic_energy": "S 94%"}, {"frequency_cm-1": 220, "symmetry": "B3 (∥ a)", "relative_intensity": 12, "raman_active": true, "kinetic_energy": "S 87%"}, {"frequency_cm-1": 221, "symmetry": "B1 (∥ c)", "relative_intensity": 0, "raman_active": true, "kinetic_energy": "S 94%", "motion": "stretches In–S"}, {"frequency_cm-1": 225, "symmetry": "B3 (∥ a)", "relative_intensity": 0, "raman_active": true, "kinetic_energy": "S 92%"}, {"frequency_cm-1": 228, "symmetry": "B2 (∥ b)", "relative_intensity": 0, "raman_active": true, "kinetic_energy": "S 93%"}, {"frequency_cm-1": 229, "symmetry": "B2 (∥ b)", "relative_intensity": 0, "raman_active": true, "kinetic_energy": "S 96%"}, {"frequency_cm-1": 230, "symmetry": "B3 (∥ a)", "relative_intensity": 0, "raman_active": true, "kinetic_energy": "S 96%"}, {"frequency_cm-1": 231, "symmetry": "B1 (∥ c)", "relative_intensity": 10, "raman_active": true, "kinetic_energy": "S 95%"}, {"frequency_cm-1": 231, "symmetry": "A", "relative_intensity": null, "raman_active": true, "kinetic_energy": "S 94%"}, {"frequency_cm-1": 235, "symmetry": "B1 (∥ c)", "relative_intensity": 0, "raman_active": true, "kinetic_energy": "S 94%"}, {"frequency_cm-1": 236, "symmetry": "A", "relative_intensity": null, "raman_active": true, "kinetic_energy": "S 93%"}, {"frequency_cm-1": 247, "symmetry": "B2 (∥ b)", "relative_intensity": 3, "raman_active": true, "kinetic_energy": "S 92%", "motion": "stretches In–S"}, {"frequency_cm-1": 249, "symmetry": "B3 (∥ a)", "relative_intensity": 9, "raman_active": true, "kinetic_energy": "S 93%"}, {"frequency_cm-1": 255, "symmetry": "A", "relative_intensity": null, "raman_active": true, "kinetic_energy": "S 96%"}, {"frequency_cm-1": 259, "symmetry": "B1 (∥ c)", "relative_intensity": 0, "raman_active": true, "kinetic_energy": "S 87%"}, {"frequency_cm-1": 260, "symmetry": "B2 (∥ b)", "relative_intensity": 0, "raman_active": true, "kinetic_energy": "S 91%"}, {"frequency_cm-1": 263, "symmetry": "B3 (∥ a)", "relative_intensity": 0, "raman_active": true, "kinetic_energy": "S 86%"}, {"frequency_cm-1": 268, "symmetry": "B3 (∥ a)", "relative_intensity": 9, "raman_active": true, "kinetic_energy": "S 84%", "motion": "stretches In–S"}, {"frequency_cm-1": 269, "symmetry": "B1 (∥ c)", "relative_intensity": 3, "raman_active": true, "kinetic_energy": "S 94%"}, {"frequency_cm-1": 269, "symmetry": "B2 (∥ b)", "relative_intensity": 9, "raman_active": true, "kinetic_energy": "S 88%"}, {"frequency_cm-1": 274, "symmetry": "A", "relative_intensity": null, "raman_active": true, "kinetic_energy": "S 97%"}, {"frequency_cm-1": 275, "symmetry": "B3 (∥ a)", "relative_intensity": 1, "raman_active": true, "kinetic_energy": "S 97%"}, {"frequency_cm-1": 283, "symmetry": "B1 (∥ c)", "relative_intensity": 0, "raman_active": true, "kinetic_energy": "S 97%", "motion": "stretches In–S"}, {"frequency_cm-1": 284, "symmetry": "B2 (∥ b)", "relative_intensity": 7, "raman_active": true, "kinetic_energy": "S 87%"}, {"frequency_cm-1": 291, "symmetry": "A", "relative_intensity": null, "raman_active": true, "kinetic_energy": "S 98%", "motion": "stretches In–S"}, {"frequency_cm-1": 306, "symmetry": "B1 (∥ c)", "relative_intensity": 0, "raman_active": true, "kinetic_energy": "S 87%"}, {"frequency_cm-1": 312, "symmetry": "B1 (∥ c)", "relative_intensity": 5, "raman_active": true, "kinetic_energy": "S 91%", "motion": "stretches In–S"}, {"frequency_cm-1": 313, "symmetry": "A", "relative_intensity": null, "raman_active": true, "kinetic_energy": "S 96%", "motion": "stretches In–S"}, {"frequency_cm-1": 321, "symmetry": "B3 (∥ a)", "relative_intensity": 4, "raman_active": true, "kinetic_energy": "S 87%", "motion": "stretches In–S"}, {"frequency_cm-1": 322, "symmetry": "B2 (∥ b)", "relative_intensity": 1, "raman_active": true, "kinetic_energy": "S 85%", "motion": "stretches In–S"}, {"frequency_cm-1": 349, "symmetry": "A", "relative_intensity": null, "raman_active": true, "kinetic_energy": "S 98%", "motion": "stretches In–S"}, {"frequency_cm-1": 350, "symmetry": "B1 (∥ c)", "relative_intensity": 0, "raman_active": true, "kinetic_energy": "S 98%", "motion": "stretches In–S"}, {"frequency_cm-1": 363, "symmetry": "B2 (∥ b)", "relative_intensity": 5, "raman_active": true, "kinetic_energy": "S 85%, In 15%", "motion": "stretches In–S"}, {"frequency_cm-1": 368, "symmetry": "B3 (∥ a)", "relative_intensity": 2, "raman_active": true, "kinetic_energy": "S 83%, In 16%", "motion": "stretches In–S"}]}, "structure": {"cell": {"a": 14.012, "b": 17.003, "c": 4.09}, "sites": [["La", "4c", 0.0355, 0.2203, 0.2474], ["La", "4c", 0.1914, 0.6421, 0.2463], ["La", "4c", 0.2486, 0.3899, 0.2427], ["In", "2a", 0, 0, 0.9244], ["In", "2b", 0, 0.5, 0.7462], ["S", "4c", 0.0193, 0.3984, 0.2461], ["S", "4c", 0.103, 0.912, 0.2628], ["S", "4c", 0.1058, 0.1068, 0.7489], ["S", "4c", 0.114, 0.7432, 0.7476], ["S", "4c", 0.1767, 0.2823, 0.7447], ["S", "4c", 0.1861, 0.5168, 0.7459]], "relaxed_in": "r²SCAN", "starting_structure": "a measured one from the Crystallography Open Database"}, "ground_state": {"method": "r²SCAN", "program": "dft", "energy_above_hull_meV_per_atom": 0, "magnetic_order": "none"}, "notes_on_the_results": {"notes": ["The Born charges, as means over directions and each element's atoms, are 4.13 for La, 3.53 for In and −2.65 for S. A line's dipole needn't follow from the mean Born charges, since their principal values run from −3.36 to −1.99 for S."]}, "run_times": {"this_property": ["r²SCAN DFPT Γ-point phonons, permittivity and Born charges with their ground state (40 atoms, 28 k-points, further k-points of its own for the field's response): 12 min on 16 vCPUs (AMD EPYC)."]}}